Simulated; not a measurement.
{"formula": "CoNiGe2", "space_group": "Pmc2_1", "property": "Bader charges", "method": {"name": "r²SCAN, with Bader's analysis of the density", "program": "our DFT code", "known_error": "In our tests on over 100 crystals, our DFT code's and VASP's mean charges of an element differed by 0.01 e in the median, and by about 0.3 e at most, in perchlorates, where our DFT code's match a calculation with all the electrons."}, "notes": ["A Bader charge is not an oxidation state: in a salt it's usually smaller, and in an alloy it also counts how the atoms share the space.", "Our own script averages the atoms' charges, and gives any maximum of the density on a bond between two like atoms of a non-metal or metalloid to those atoms.", "Electrons between the atoms, as in an electride, count as an atom's unless the density has a maximum there.", "The remaining notes are on the crystal's structure and ground state.", "r²SCAN puts the magnetic metals Cr, Fe and Co too low in energy beside many of their compounds, so one that has been made can seem unstable, most of all where that element is among its competing phases."], "caution": "The crystal's structure or ground state is in some doubt; see the notes after the results.", "structure": {"cell": {"a": 3.395, "b": 5.9, "c": 5.233}, "sites": [["Co", "2a", 0, 0.049, 0], ["Ni", "2b", 0.5, 0.4442, 0.0082], ["Ge", "2a", 0, 0.326, 0.3133], ["Ge", "2b", 0.5, 0.1618, 0.6989]], "relaxed_in": "r²SCAN", "starting_structure": "a guess, made by putting other elements into another crystal's structure, and relaxing or resizing it with learned potentials"}, "values": {"mean_charges_e": {"Co": -0.14, "Ni": -0.17, "Ge": 0.15}, "mean_basin_volumes_Å3": {"Co": 11.6, "Ni": 12.0, "Ge": 14.4}}, "ground_state": {"method": "r²SCAN", "program": "our DFT code", "energy_above_hull_meV_per_atom": 4, "magnetic_order": "antiferromagnetic", "kind_of_order_is_decided_in_this_method": false}, "notes_on_the_results": {"notes": ["The remaining notes are on the crystal's structure and ground state.", "The magnetic order is undecided, since the lowest states are too close to rank with confidence. DFT often gives a metal weak moments that the real one lacks, so this one's may not be real."]}, "run_times": {"this_property": ["Our DFT code, r²SCAN single point with Bader charges (16 atoms, 420 k-points, spin-polarised): 82 s on 16 vCPUs (AMD EPYC)."]}}